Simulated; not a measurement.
{"material": "Au(111) on ZrO₂(001) (tetragonal zirconia structure)", "family": "metal films on oxides and halides", "design": {"metal": "Au(111)", "substrate": "t-ZrO2(001)"}, "interface": "Au(111) on ZrO₂(001) (tetragonal zirconia structure)", "metal_structure": "fcc", "model": "A clean film on a clean face, at 0 K. It is strained to a common cell with at least six of its atoms to a layer, and never to a smaller one or a multiple of that, even where the two lattices match, so it usually meets the face at many different sites. The work of adhesion is the work to part them, or twice the metal's surface energy if that is less. The contact angle follows from it by the Young–Dupré equation.", "method": "r²SCAN+rVV10 with PAW at 450 eV, in the DFT code. The learned potential PET-MAD searched for the face's reconstruction and the film's placing, and DFT relaxed the lowest that it found, with the ceramic's lower half held and the film's outer layers rigid. There is no dipole correction. Each material's crystal and surface energy, and an insulator's band edges, were calculated once beforehand, and aren't among this design's timed runs.", "check_against_measurements": {"summary": "The work of adhesion was compared with published wetting, mostly read at second hand (Harding 1970, Ogino 1973, Li 1992, Gladkikh 2015, and others). Nearly all is of liquid drops, whose works were divided by 0.78, the median ratio of the liquids' measured tensions to the calculated surface energies. On 46 pairs, changes were 0.73 J/m² off, against 0.84 for predicting none, but changes of substrate alone were no better than predicting none, and Fe, Co and Ni on silica came out about 1 J/m² too low. So the least change is supported only for a change of metal. A single contact angle, fitted to all pairs, does better, at 0.60. Pairs that reacted in the laboratory were left out, though some are allowed here, such as Ti on MgO. The angle was not scored, and the height and the barrier are unchecked. Three pairs that were found later, on Y₂O₃ and BaTiO₃, were missed by 0.4 to 0.6 J/m², and leave those figures nearly as they are. Only 16 of the listed crystals were compared, so the rest are unchecked, as are films of Sb, Bi and compounds.", "properties": {"work of adhesion": {"bar": "missed, with an error in a change of 0.73 J/m² where at most 0.45 was allowed, and 73% of signs right where 80% were needed", "least_change_taken_as_resolved": "0.8 J/m²"}}, "failed": {"a work of adhesion's change between two substrates": "an error in a change of 0.68 J/m², against a bar of 0.45 and 0.60 for predicting no change"}}, "work_of_adhesion_J_per_m2": 0.56, "work_to_part_J_per_m2": 0.56, "work_to_part_before_sides_relax_J_per_m2": 0.57, "work_to_part_by_PET_MAD_J_per_m2": 0.2, "contact_angle_degrees": 123, "metal_surface_energy_J_per_m2": 1.22, "ceramic_surface_energy_mean_of_both_faces_J_per_m2": 1.67, "first_layer_above_highest_ceramic_atom_angstrom": 2.57, "first_layer_to_nearest_ceramic_atom": {"Au–O": {"least_angstrom": 2.57, "mean_angstrom": 2.95}, "Au–Zr": {"least_angstrom": 3.72, "mean_angstrom": 3.79}}, "in_the_top_angstrom_of_a_cell_of_the_bare_face": "1 O and 1 Zr", "area_angstrom2": 64.6, "film_principal_strains": [0.012, -0.0262], "angle_as_laid_between_film_shortest_in_plane_bond_and_face_shortest_repeat_degrees": 15.9, "k_mesh": [5, 2, 1], "electron_barrier_with_HSE06_edges_eV": 1.47, "ceramic_HSE06_gap_on_its_mesh_eV": 5.71, "barrier_range_over_the_middle_atoms_eV": 0.24, "barrier_definition": "The bulk's HSE06 conduction edge, lined up on the electrostatic potential at the slab's middle atoms, less the slab's r²SCAN+rVV10 Fermi level. The range is the span of those atoms' line-ups. That span is between single sites of a thin, relaxed slab, and isn't the mean's error. In 173 test designs the innermost atoms alone moved the mean by at most about 0.25 eV.", "bulk_HSE06_and_r2SCAN_edges_seconds_on_16_CPUs": 43, "structure_relaxed_by_PET_MAD": {"cell_angstrom": [[3.593, 3.593, 0.0], [-7.187, 10.78, 0.0], [0.0, 0.0, 30.717]], "elements": ["O", "O", "O", "O", "O", "Zr", "Zr", "Zr", "Zr", "Zr", "O", "O", "O", "O", "O", "O", "O", "O", "O", "O", "Zr", "Zr", "Zr", "Zr", "Zr", "O", "O", "O", "O", "O", "O", "O", "O", "O", "O", "Zr", "Zr", "Zr", "Zr", "Zr", "O", "O", "O", "O", "O", "O", "O", "O", "O", "O", "Zr", "Zr", "Zr", "Zr", "Zr", "O", "O", "O", "O", "O", "Au", "Au", "Au", "Au", "Au", "Au", "Au", "Au", "Au", "Au", "Au", "Au", "Au", "Au", "Au", "Au", "Au", "Au", "Au", "Au", "Au", "Au", "Au", "Au", "Au", "Au", "Au", "Au", "Au", "Au", "Au", "Au", "Au", "Au", "Au", "Au"], "positions_angstrom": [[-1.832, 7.185, 5.5], [-1.832, 10.779, 5.5], [-5.426, 10.779, 5.5], [1.761, 3.592, 5.5], [-1.832, 3.592, 5.5], [-3.631, 7.185, 6.444], [-3.631, 10.779, 6.444], [3.556, 3.592, 6.444], [-0.037, 3.592, 6.444], [-0.037, 7.185, 6.444], [-3.624, 8.982, 7.387], [-3.624, 12.576, 7.387], [-0.031, 1.795, 7.387], [-0.031, 5.389, 7.387], [-0.031, 8.982, 7.387], [-1.818, 7.186, 8.101], [-1.818, 10.779, 8.101], [-5.412, 10.779, 8.101], [1.775, 3.592, 8.101], [-1.818, 3.592, 8.101], [-1.796, 8.983, 9.085], [-5.389, 8.983, 9.085], [-5.389, 12.576, 9.085], [1.798, 5.389, 9.085], [-1.796, 5.389, 9.085], [-3.594, 8.984, 10.118], [-3.594, 12.577, 10.118], [-0.0, 1.797, 10.118], [-0.0, 5.39, 10.118], [-3.594, 5.39, 10.118], [-1.804, 7.179, 10.768], [-1.804, 10.774, 10.768], [-5.397, 10.774, 10.765], [1.789, 3.586, 10.766], [-1.804, 3.589, 10.764], [-3.59, 7.156, 11.737], [-3.59, 10.75, 11.734], [-3.589, 14.343, 11.732], [0.003, 3.565, 11.733], [0.005, 7.158, 11.732], [-3.726, 8.958, 12.726], [-3.722, 12.549, 12.732], [-0.134, 1.769, 12.722], [-0.128, 5.365, 12.731], [-0.136, 8.953, 12.729], [-1.972, 7.158, 13.494], [-1.954, 10.751, 13.492], [-5.557, 10.754, 13.485], [1.631, 3.564, 13.484], [-1.955, 3.565, 13.485], [-1.932, 8.957, 14.401], [-5.525, 8.959, 14.395], [1.658, 1.77, 14.395], [1.663, 5.362, 14.392], [-1.933, 5.361, 14.398], [-3.737, 8.985, 15.348], [-3.73, 12.55, 15.36], [-0.137, 1.774, 15.34], [-0.138, 5.382, 15.359], [-0.131, 8.939, 15.354], [2.397, 6.405, 17.964], [5.2, 7.213, 17.952], [4.399, 4.411, 17.959], [0.397, 8.401, 17.961], [3.19, 9.193, 17.938], [-1.598, 10.397, 17.965], [1.204, 11.2, 17.965], [-0.01, 15.978, 17.933], [-0.805, 13.179, 17.963], [3.56, 7.615, 20.409], [2.758, 4.817, 20.423], [5.552, 5.614, 20.405], [1.562, 9.601, 20.397], [4.35, 10.405, 20.39], [-0.434, 11.605, 20.424], [2.356, 12.405, 20.423], [-2.438, 13.594, 20.388], [0.357, 14.405, 20.399], [4.721, 8.825, 22.85], [3.922, 6.03, 22.85], [3.124, 3.235, 22.85], [2.725, 10.822, 22.85], [1.926, 8.027, 22.85], [0.728, 12.818, 22.85], [-0.07, 10.023, 22.85], [-1.268, 14.814, 22.85], [-2.067, 12.019, 22.85], [2.325, 6.43, 25.217], [5.12, 7.228, 25.217], [4.322, 4.433, 25.217], [0.329, 8.426, 25.217], [3.124, 9.224, 25.217], [-1.667, 10.422, 25.217], [1.128, 11.221, 25.217], [-0.07, 16.012, 25.217], [-0.869, 13.217, 25.217]]}, "structure_relaxed_by_DFT": {"cell_angstrom": [[3.593, 3.593, 0.0], [-7.187, 10.78, 0.0], [0.0, 0.0, 30.717]], "elements": ["O", "O", "O", "O", "O", "Zr", "Zr", "Zr", "Zr", "Zr", "O", "O", "O", "O", "O", "O", "O", "O", "O", "O", "Zr", "Zr", "Zr", "Zr", "Zr", "O", "O", "O", "O", "O", "O", "O", "O", "O", "O", "Zr", "Zr", "Zr", "Zr", "Zr", "O", "O", "O", "O", "O", "O", "O", "O", "O", "O", "Zr", "Zr", "Zr", "Zr", "Zr", "O", "O", "O", "O", "O", "Au", "Au", "Au", "Au", "Au", "Au", "Au", "Au", "Au", "Au", "Au", "Au", "Au", "Au", "Au", "Au", "Au", "Au", "Au", "Au", "Au", "Au", "Au", "Au", "Au", "Au", "Au", "Au", "Au", "Au", "Au", "Au", "Au", "Au", "Au", "Au"], "positions_angstrom": [[-1.832, 7.185, 5.5], [-1.832, 10.779, 5.5], [-5.426, 10.779, 5.5], [1.761, 3.592, 5.5], [-1.832, 3.592, 5.5], [-3.631, 7.185, 6.444], [-3.631, 10.779, 6.444], [3.556, 3.592, 6.444], [-0.037, 3.592, 6.444], [-0.037, 7.185, 6.444], [-3.624, 8.982, 7.387], [-3.624, 12.576, 7.387], [-0.031, 1.795, 7.387], [-0.031, 5.389, 7.387], [-0.031, 8.982, 7.387], [-1.818, 7.186, 8.101], [-1.818, 10.779, 8.101], [-5.412, 10.779, 8.101], [1.775, 3.592, 8.101], [-1.818, 3.592, 8.101], [-1.796, 8.983, 9.085], [-5.389, 8.983, 9.085], [-5.389, 12.576, 9.085], [1.798, 5.389, 9.085], [-1.796, 5.389, 9.085], [-3.594, 8.984, 10.118], [-3.594, 12.577, 10.118], [0.0, 1.797, 10.118], [0.0, 5.39, 10.118], [-3.594, 5.39, 10.118], [-1.803, 7.188, 10.742], [-1.804, 10.778, 10.742], [-5.397, 10.781, 10.737], [1.79, 3.594, 10.743], [-1.804, 3.593, 10.738], [-3.596, 7.184, 11.734], [-3.598, 10.774, 11.734], [-3.593, 14.372, 11.732], [-0.004, 3.591, 11.735], [0.0, 7.184, 11.732], [-3.691, 8.98, 12.702], [-3.664, 12.574, 12.708], [-0.071, 1.794, 12.7], [-0.09, 5.39, 12.707], [-0.059, 8.979, 12.705], [-1.893, 7.197, 13.46], [-1.882, 10.762, 13.459], [-5.479, 10.78, 13.449], [1.706, 3.594, 13.458], [-1.875, 3.579, 13.452], [-1.859, 8.979, 14.41], [-5.452, 8.977, 14.37], [1.735, 1.794, 14.382], [1.737, 5.385, 14.396], [-1.856, 5.386, 14.367], [-3.676, 8.998, 15.302], [-3.657, 12.565, 15.313], [-0.061, 1.778, 15.299], [-0.078, 5.405, 15.311], [-0.05, 8.946, 15.309], [2.359, 6.508, 17.891], [5.167, 7.309, 17.881], [4.371, 4.514, 17.892], [0.369, 8.509, 17.881], [3.166, 9.298, 17.88], [-1.631, 10.503, 17.883], [1.18, 11.3, 17.887], [-0.031, 16.093, 17.877], [-0.831, 13.292, 17.888], [3.548, 7.644, 20.302], [2.748, 4.854, 20.31], [5.544, 5.651, 20.296], [1.551, 9.638, 20.286], [4.338, 10.442, 20.288], [-0.444, 11.637, 20.308], [2.347, 12.442, 20.305], [-2.445, 13.632, 20.286], [0.349, 14.435, 20.295], [4.743, 8.757, 22.68], [3.944, 5.962, 22.68], [3.146, 3.167, 22.68], [2.746, 10.753, 22.68], [1.948, 7.958, 22.68], [0.75, 12.75, 22.68], [-0.049, 9.955, 22.68], [-1.246, 14.746, 22.68], [-2.045, 11.951, 22.68], [2.347, 6.361, 25.048], [5.142, 7.16, 25.048], [4.343, 4.365, 25.048], [0.351, 8.358, 25.048], [3.146, 9.156, 25.048], [-1.646, 10.354, 25.048], [1.149, 11.153, 25.048], [-0.049, 15.944, 25.048], [-0.847, 13.149, 25.048]]}, "run_times": ["search of a film's placings with PET-MAD (96 atoms): 71 s on 16 vCPUs (AMD EPYC).", "r²SCAN+rVV10 relaxation of a slab, 5 runs (36 to 96 atoms): 36 to 312 s each on 16 vCPUs (AMD EPYC).", "r²SCAN+rVV10 levels of a slab (96 atoms): 80 s on 16 vCPUs (AMD EPYC)."]}